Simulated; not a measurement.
{"formula": "Ti3V3Au2", "space_group": "R32", "property": "a calculation that gave no result", "of": {"calculation": "magnetocrystalline anisotropy", "settings": {"functional": "r2SCAN", "self-consistent": false}}, "method": {"name": "magnetocrystalline anisotropy, for the crystal as relaxed in r²SCAN", "program": "dft"}, "notes": ["The remaining notes are on the crystal's structure and ground state.", "A non-collinear magnetic order, of which none was calculated, may be lower.", "r²SCAN can give a metal moments that are too large, or that the real one lacks, and can choose the wrong order."], "structure": {"cell": {"a": 7.061, "c": 8.669}, "sites": [["Ti", "9d", 0.2573, 0, 0], ["V", "9e", 0.7578, 0, 0.5], ["Au", "6c", 0, 0, 0.2456]], "relaxed_in": "r²SCAN", "starting_structure": "a calculated one from the Open Quantum Materials Database"}, "ground_state": {"method": "r²SCAN", "program": "dft", "energy_above_hull_meV_per_atom": 0, "magnetic_order": "antiferromagnetic"}, "notes_on_the_results": {"notes": ["The anisotropy is not settled, since the spins' response to spin–orbit coupling comes out unstable. An unstable response may be the method's fault, or the calculated collinear order may be no minimum."]}, "run_times": {"this_calculation": ["r²SCAN single point with force-theorem magnetic anisotropy, stopped by an error, 3 runs (16 atoms, 196 k-points, spin-polarised): 64 s to 2.4 min each on 16 vCPUs (AMD EPYC), summing to 4.9 min."]}}